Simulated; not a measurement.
{"formula": "ZnSiP2", "space_group": "I-42d", "property": "point defect", "of": {"defect": "P on Zn's site"}, "method": {"name": "HSE06 supercell at one k-point, with the atoms held where r²SCAN left them after a search in PBEsol, and corrected for its size", "program": "VASP 6.6.1, with our DFT code for the band gap and the permittivities, and pydefect 0.10.1 for the correction", "known_error": "This sort of defect wasn't checked systematically, but donors' levels deeper than 0.1 eV were 0.3 eV from measured ones on average, and anion vacancies' 0.5 eV."}, "notes": ["Charges from +3 to −1 were calculated, in a supercell of 48 atoms whose images lie 10.0 Å apart. There, at one mean-value k-point, away from Γ, VASP relaxed 17 defect structures with PBEsol, and then, with r²SCAN, the best at each charge that the defect held. A relaxation stops, often at its first step in the second functional, once it is predicted to gain under 4 meV more in the first or 8 meV in the second, and that gain is counted. One that runs out of steps may have up to 50 meV left. The size correction (after Kumagai and Oba) uses a static permittivity of 11.2 to 11.3 by axis.", "Only the nearest neighbours are listed, so longer bonds may be left out.", "The remaining notes are on the crystal's structure and ground state.", "The gap in r²SCAN is typically 20 to 30% too narrow, by our tests."], "caution": "Some of these results are doubtful; see the notes after them.", "values": {"host_band_gap_eV": 1.99, "stable_charges": [3, 2, 1, 0, -1], "transition_levels": [{"charges": "+3/+2", "above_valence_band_eV": 0.2, "below_conduction_band_eV": 1.79}, {"charges": "+2/+1", "above_valence_band_eV": 0.57, "below_conduction_band_eV": 1.42}, {"charges": "+1/0", "above_valence_band_eV": 1.36, "below_conduction_band_eV": 0.63}, {"charges": "0/-1", "above_valence_band_eV": 1.56, "below_conduction_band_eV": 0.43}]}, "structure": {"cell": {"a": 5.378, "c": 10.466}, "sites": [["Zn", "4a", 0, 0, 0], ["Si", "4b", 0, 0, 0.5], ["P", "8d", 0.2668, 0.25, 0.125]], "relaxed_in": "r²SCAN", "starting_structure": "a calculated one from the Open Quantum Materials Database"}, "ground_state": {"method": "r²SCAN", "program": "our DFT code", "energy_above_hull_meV_per_atom": 0, "magnetic_order": "none"}, "notes_on_the_results": {"notes": ["VASP then ran HSE06 on five of the defect's structures and on the perfect cell, with the atoms held. Those are the states that were stable in r²SCAN or might become so, and the hybrid hasn't tested any other charge. The valence-band top is the perfect cell's highest level, moved by r²SCAN's step from its k-point to the true top, and the gap of 2.0 eV is HSE06's by our DFT code.", "As the Fermi level rises through the gap, the defect's charge goes from +3 to +2, then +1, then 0, then −1. (+3/+2) lies 0.20 eV above the valence-band top and 1.79 eV below the conduction-band bottom. (+2/+1) lies 0.57 eV above the valence-band top and 1.42 eV below the conduction-band bottom. (+1/0) lies 1.36 eV above the valence-band top and 0.63 eV below the conduction-band bottom. (0/−1) lies 1.56 eV above the valence-band top and 0.43 eV below the conduction-band bottom.", "Counting from the valence-band top, the study from r²SCAN's energies, in the same gap, has (+3/+2) at 0.15 eV; (+2/+1) at 0.60 eV; (+1/0) at 1.31 eV; (0/−1) at 1.59 eV.", "At a charge of +3, it has 4 P at 2.29 Å, where Zn had 4 P at 2.36 Å. At a charge of +2, with one unpaired electron and 72% of the atoms' spin on three P, it has 4 P at 2.30 to 2.40 Å, where Zn had 4 P at 2.36 Å. At a charge of +1, it has 4 P at 2.33 to 2.43 Å, where Zn had 4 P at 2.36 Å. At a charge of 0, with one unpaired electron and 73% of the atoms' spin on two P, it has 4 P at 2.25 to 2.70 Å, where Zn had 4 P at 2.36 Å, and lies 0.5 Å off the site. At a charge of −1, it has 3 P at 2.22 to 2.35 Å, where Zn had 4 P at 2.36 Å (of which 1 P is now 3.01 Å away), and lies 0.8 Å off the site.", "That near the valence-band top, and at so high a charge, (+3/+2) may not lie in the gap at all, given the error of the correction for the cell's size.", "The charge 0 is stable by only 0.10 eV, which is within this method's error, so it may not be stable at all."]}, "run_times": {"this_property": ["Our DFT code, r²SCAN single point (8 atoms, 75 k-points): 4 s on 4 vCPUs (AMD EPYC).", "Our DFT code, HSE06 single point with band energies (8 atoms, 75 k-points, bands at 2 k-points): 25 s on 16 vCPUs (AMD EPYC).", "Our DFT code, r²SCAN single point with band energies (8 atoms, 147 k-points, bands at 4 k-points): 4 s on 4 vCPUs (AMD EPYC).", "Our DFT code, r²SCAN DFPT Γ-point phonons, permittivity and Born charges with their ground state (8 atoms, 5×5×5 k-mesh, further k-points of its own for the field's response): 18 s on 16 vCPUs (AMD EPYC).", "pydefect, finite-size charge corrections, 22 runs: 2 to 3 s each on 4 vCPUs, summing to 50 s.", "Its runs, timed or not, include those on the perfect crystal, and the semilocal search for the defect's structures."]}}